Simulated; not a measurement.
{"guest": "F", "face": "γ-TiAl(110)", "about": "F on the face and between the atoms under it. That bears on whether it gathers at the face of a growing film of TiAl, or is buried in it. The face was cut from the crystal with a = 2.81, c = 4.06 Å, with Al outermost. Its indices are those of the usual four-atom cell, whose a is √2 times that one. In r²SCAN+rVV10 a thinner clean slab has a lower magnetic state, which isn't used.", "coverage": "1 F atom in the cell, or 1.5 on each nm²", "method": "Plane-wave PAW DFT in VASP 6.6.1, with its usual datasets at 450 eV. rev-vdW-DF2 made the structures, from the proposals of the learned potential PET-MAD. RPBE, BEEF-vdW and r²SCAN+rVV10 are single points on those, with all lengths scaled to each one's own lattice. The face is an ideal one, in a small cell with no other defect, and energies are electronic unless they say otherwise. The slab is Al30Ti24, 11.2 Å thick with its lowest 18 atoms held, in a cell of 0.68 nm² by 24.7 Å. Its k-mesh is 3×3 for structures and 4×4 shifted for energies, which are extrapolated from a Gaussian smearing of 0.2 eV, and have a dipole correction. The slab's runs have no spin, and each state was tested for a magnet from one start in rev-vdW-DF2. Against rev-vdW-DF2's, lengths are +1.2% in RPBE, +0.4% in BEEF-vdW, +0.0% in r²SCAN+rVV10. A depth is measured from the surface that a ball of radius 4 Å traces as it rolls over the film's nuclei. An atom is on the face where that is negative, shallow down to 2.15 Å, and deep from there to 5 Å.", "search": "PET-MAD relaxed 156 starts of the atom, on the face and under it, and found 10 minima that leave the other atoms on their sites. DFT relaxed the lowest few of each zone, and also started in up to three shallow holes where PET-MAD has no minimum. A zone's state is the lowest that ended there. Any structure in which whole planes of the film had slid was set aside, even if lower, since these values are for the unfaulted film. PET-MAD then tried 27 bands between near minima, and 96 pushes of the atom. A top is the highest saddle that DFT converged on the lowest route that was found between two states, and was followed down on both sides. A route may begin at any site on the face whose depth is less than −0.8 Å, since moves along the face are taken to be easier. A lower state or route may exist, and a hop this near the face needn't have the bulk's barrier.", "known_errors": ["Our check against measurements, mostly quoted ones, had only lone atoms in pure metals, with no halogen and only two on a lattice site. It added the interstitials' zero-point energies. For the deepest H's energy against the enthalpy of solution in the bulk, in 14 cases (H), rev-vdW-DF2 was off by a mean 0.11 eV (24% of their mean size), and by 21% in the changes between them, which met our mark. The first figure is 42% in RPBE, 52% in BEEF-vdW and 23% in r²SCAN+rVV10. For the face's state against the deepest, beside the enthalpy of segregation, in 15 cases (C, S, Si and H), rev-vdW-DF2 was off by a mean 0.29 eV (23% of their mean size), and by 56% in the changes between them, which missed our mark. The first figure is 25% in RPBE, 25% in BEEF-vdW and 30% in r²SCAN+rVV10. Those on a lattice site were off by 0.70 eV (50%) and 0.75 eV (79%), against measurements that we had marked beforehand as weak.", "For the barriers against measured ones, most of which are of diffusion in the bulk and were set beside the inner hop's, in 15 cases (C, H, N and O), rev-vdW-DF2 was off by a mean 0.24 eV (18% of their mean size), and by 34% in the changes between them, which missed our mark. The first figure is 17% in RPBE, 19% in BEEF-vdW and 19% in r²SCAN+rVV10.", "In random samples, the differences between a case's states and tops moved by a mean 0.01 eV (1% of their mean size) and at most 0.10 eV, in 174 cases, with two more k-points each way in rev-vdW-DF2. Lone atoms' formation energies then moved by a mean 0.01 eV (1% of their mean size) and at most 0.14 eV, in 171 cases. The Bader charges' grid wasn't tested.", "Our DFT code, a second code with its own datasets, differed on the energies between states and tops by a mean 0.02 eV (1% of their mean size) and at most 0.14 eV, in 122 cases, and in r²SCAN+rVV10 by a mean 0.02 eV (1% of their mean size) and at most 0.15 eV, in 122 cases. It didn't repeat the formation energies.", "On lattice sites, a larger slab moved those differences in rev-vdW-DF2 by a mean 0.11 eV (13% of their mean size) and at most 0.53 eV, in 18 cases, and the formation energies by a mean 0.09 eV (5% of their mean size) and at most 0.59 eV, in 20 cases.", "Between the atoms, a larger slab moved those differences in rev-vdW-DF2 by a mean 0.08 eV (4% of their mean size) and at most 0.37 eV, in 9 cases, and the formation energies by a mean 0.05 eV (4% of their mean size) and at most 0.20 eV, in 9 cases.", "With three times the starts, on the same potential, 1 of 119 states and 1 of 15 tops were new or over 0.05 eV lower."], "states": {"on the face": {"formation_energy_eV": {"from": "HF less ½ H2, in the gas", "rev-vdW-DF2": -1.57, "RPBE": -1.28, "BEEF-vdW": -1.56, "r²SCAN+rVV10": -1.61, "range": "0.33 eV, 22% of their mean size", "signs": "agree"}, "in_rev-vdW-DF2": {"depth_Å": -1.49, "height_over_the_clean_face's_outermost_atoms_Å": 1.28, "nearest_neighbours_Å": {"Al": [1.9, 1.9]}, "bader_charge_e": -0.98, "largest_move_of_a_film_atom_Å": 0.09, "strain_energy_of_the_film_without_its_guests_on_the_structures_mesh_eV": 0.1, "wavenumbers_cm-1": "110 240 342", "it_and_its_neighbours_Å": "F 0.00 0.00 1.28; Al 0.47 -1.37 0.05; Al -0.47 1.37 0.05"}}, "shallow": {"formation_energy_eV": {"from": "HF less ½ H2, in the gas", "rev-vdW-DF2": 0.55, "RPBE": 1.13, "BEEF-vdW": 0.81, "r²SCAN+rVV10": 0.54, "range": "0.59 eV, 78% of their mean size", "signs": "agree"}, "energy_over_that_on_the_face_eV": {"rev-vdW-DF2": 2.12, "RPBE": 2.4, "BEEF-vdW": 2.37, "r²SCAN+rVV10": 2.15, "range": "0.28 eV, 12% of their mean size", "signs": "agree"}, "in_rev-vdW-DF2": {"depth_Å": 2.14, "height_over_the_clean_face's_outermost_atoms_Å": -2.71, "nearest_neighbours_Å": {"Al": [1.87], "Ti": [2.16, 2.17, 2.17, 2.18]}, "bader_charge_e": -1.0, "largest_move_of_a_film_atom_Å": 0.4, "strain_energy_of_the_film_without_its_guests_on_the_structures_mesh_eV": 0.88, "wavenumbers_cm-1": "321 340 371", "it_and_its_neighbours_Å": "F 0.00 0.00 -2.71; Al 1.77 0.61 -2.69; Ti -1.05 1.18 -4.19; Ti -0.09 -1.58 -4.19; Ti -0.05 -1.56 -1.20; Ti -1.02 1.18 -1.19"}}, "deep": {"formation_energy_eV": {"from": "HF less ½ H2, in the gas", "rev-vdW-DF2": 0.74, "RPBE": 1.32, "BEEF-vdW": 1.0, "r²SCAN+rVV10": 0.73, "range": "0.59 eV, 62% of their mean size", "signs": "agree"}, "energy_over_that_on_the_face_eV": {"rev-vdW-DF2": 2.31, "RPBE": 2.6, "BEEF-vdW": 2.56, "r²SCAN+rVV10": 2.34, "range": "0.29 eV, 12% of their mean size", "signs": "agree"}, "in_rev-vdW-DF2": {"depth_Å": 4.88, "height_over_the_clean_face's_outermost_atoms_Å": -5.5, "nearest_neighbours_Å": {"Al": [1.83], "Ti": [2.16, 2.17, 2.17, 2.17]}, "bader_charge_e": -1.0, "largest_move_of_a_film_atom_Å": 0.41, "strain_energy_of_the_film_without_its_guests_on_the_structures_mesh_eV": 0.99, "wavenumbers_cm-1": "325 331 414", "it_and_its_neighbours_Å": "F 0.00 0.00 -5.50; Al 1.73 0.60 -5.50; Ti -1.12 1.16 -4.05; Ti -0.15 -1.60 -4.05; Ti -1.11 1.16 -6.96; Ti -0.15 -1.60 -6.96"}}}, "barriers": {"rates": "By transition-state theory for one atom, at kT/h over the highest in free energy of the top and the two states, with no tunnelling or count of equivalent paths. Only that atom vibrates, harmonically and as in rev-vdW-DF2, with modes under 50 cm⁻¹ raised to that. At a top it has the two modes across its own motion.", "°C": [200, 300, 400], "from the face to the shallow state": {"route": "PET-MAD's route has 1 saddle. DFT tried the tops of 2 routes.", "inward": {"barrier_eV": {"rev-vdW-DF2": 2.59, "RPBE": 2.8, "BEEF-vdW": 2.81, "r²SCAN+rVV10": 2.72, "range": "0.22 eV, 8% of their mean size"}, "rev-vdW-DF2_zero_point_change_to_the_top_eV": 0.0, "rev-vdW-DF2_prefactor_at_300_°C_per_s": "2.3e+12", "log10_rate_constant_per_s": {"rev-vdW-DF2": [-15.2, -10.4, -7.0], "RPBE": [-17.5, -12.3, -8.7], "BEEF-vdW": [-17.6, -12.4, -8.7], "r²SCAN+rVV10": [-16.6, -11.6, -8.0], "range": [2.4, 2.0, 1.7]}}, "outward": {"barrier_eV": {"rev-vdW-DF2": 0.47, "RPBE": 0.4, "BEEF-vdW": 0.44, "r²SCAN+rVV10": 0.57, "range": "0.17 eV, 36% of their mean size"}, "rev-vdW-DF2_zero_point_change_to_the_top_eV": -0.02, "rev-vdW-DF2_prefactor_at_300_°C_per_s": "7.0e+12", "log10_rate_constant_per_s": {"rev-vdW-DF2": [8.0, 8.9, 9.5], "RPBE": [8.7, 9.5, 10.0], "BEEF-vdW": [8.3, 9.1, 9.7], "r²SCAN+rVV10": [6.9, 8.0, 8.7], "range": [1.8, 1.5, 1.3]}}, "top_in_rev-vdW-DF2": {"depth_Å": 1.26, "height_over_the_clean_face's_outermost_atoms_Å": -1.92, "nearest_neighbours_Å": {"Al": [1.83], "Ti": [1.97, 2.18]}, "bader_charge_e": -0.99, "largest_move_of_a_film_atom_Å": 0.66, "strain_energy_of_the_film_without_its_guests_on_the_structures_mesh_eV": 1.38, "wavenumbers_cm-1": "248 488", "it_and_its_neighbours_Å": "F 0.00 0.00 -1.92; Al 1.60 -0.06 -2.82; Ti -1.55 0.65 -0.90; Ti -0.24 -2.04 -1.21"}, "minima_on_its_two_sides_in_rev-vdW-DF2": {"outer": {"is": "on the face", "depth_Å": -1.01, "eV_against_the_top_on_the_structures_mesh": -2.29}, "inner": {"is": "shallow", "depth_Å": 2.15, "eV_against_the_top_on_the_structures_mesh": -0.47}}}, "from the shallow state to the deep state": {"route": "PET-MAD's route has 2 saddles, of which DFT tried the highest 2. DFT tried the tops of 2 routes.", "inward": {"barrier_eV": {"rev-vdW-DF2": 0.81, "RPBE": 0.71, "BEEF-vdW": 0.77, "r²SCAN+rVV10": 0.89, "range": "0.18 eV, 23% of their mean size"}, "rev-vdW-DF2_zero_point_change_to_the_top_eV": -0.01, "rev-vdW-DF2_prefactor_at_300_°C_per_s": "5.6e+12", "log10_rate_constant_per_s": {"rev-vdW-DF2": [4.3, 5.8, 6.8], "RPBE": [5.3, 6.6, 7.5], "BEEF-vdW": [4.6, 6.1, 7.1], "r²SCAN+rVV10": [3.4, 5.1, 6.2], "range": [1.9, 1.5, 1.3]}}, "outward": {"barrier_eV": {"rev-vdW-DF2": 0.61, "RPBE": 0.51, "BEEF-vdW": 0.58, "r²SCAN+rVV10": 0.69, "range": "0.18 eV, 30% of their mean size"}, "rev-vdW-DF2_zero_point_change_to_the_top_eV": -0.01, "rev-vdW-DF2_prefactor_at_300_°C_per_s": "6.0e+12", "log10_rate_constant_per_s": {"rev-vdW-DF2": [6.4, 7.5, 8.3], "RPBE": [7.4, 8.4, 9.1], "BEEF-vdW": [6.7, 7.8, 8.6], "r²SCAN+rVV10": [5.5, 6.8, 7.7], "range": [1.9, 1.6, 1.4]}}, "top_in_rev-vdW-DF2": {"depth_Å": 4.16, "height_over_the_clean_face's_outermost_atoms_Å": -4.65, "nearest_neighbours_Å": {"Al": [1.79], "Ti": [2.02, 2.03]}, "bader_charge_e": -1.0, "largest_move_of_a_film_atom_Å": 0.38, "strain_energy_of_the_film_without_its_guests_on_the_structures_mesh_eV": 1.32, "wavenumbers_cm-1": "325 522", "it_and_its_neighbours_Å": "F 0.00 0.00 -4.65; Al -1.39 -0.42 -5.68; Ti 1.61 -1.01 -3.98; Ti 0.61 1.82 -4.00"}, "minima_on_its_two_sides_in_rev-vdW-DF2": {"outer": {"is": "deep", "depth_Å": 3.64, "eV_against_the_top_on_the_structures_mesh": -0.5}, "inner": {"is": "deep", "depth_Å": 4.88, "eV_against_the_top_on_the_structures_mesh": -0.6}}}}, "run_times": ["rev-vdW-DF2 single points on a crystal at several volumes in VASP (2 atoms): 267 s on 16 vCPUs (Intel Xeon).", "RPBE single points on a crystal at several volumes in VASP (2 atoms): 44 s on 16 vCPUs (AMD EPYC).", "BEEF-vdW single points on a crystal at several volumes in VASP (2 atoms): 256 s on 16 vCPUs (Intel Xeon).", "r²SCAN+rVV10 single points on a crystal at several volumes in VASP (2 atoms): 143 s on 16 vCPUs (AMD EPYC).", "a search with the learned potential PET-MAD, 8 runs (54 to 55 atoms): 11 to 1,046 s each on 16 vCPUs (AMD EPYC, Intel Xeon).", "rev-vdW-DF2 relaxation of a slab in VASP, with the learned potential PET-MAD choosing the steps, 15 runs (54 to 55 atoms): 538 to 3,033 s each on 16 vCPUs (AMD EPYC, Intel Xeon).", "rev-vdW-DF2 single point on a slab in VASP, with Bader's charges by critic2, 9 runs (54 to 55 atoms): 313 to 716 s each on 16 vCPUs (AMD EPYC).", "RPBE, BEEF-vdW and r²SCAN+rVV10 single points on a slab in VASP, 8 runs (54 to 55 atoms): 1,070 to 5,228 s each on 16 vCPUs (AMD EPYC, Intel Xeon).", "rev-vdW-DF2 test for spin in VASP (54 atoms): 1,442 s on 16 vCPUs (AMD EPYC).", "rev-vdW-DF2 test for spin, force constants of a guest, and single point without it in VASP, 7 runs (55 atoms): 1,649 to 3,884 s each on 16 vCPUs (AMD EPYC, Intel Xeon).", "rev-vdW-DF2 search for a saddle in VASP, with the learned potential PET-MAD choosing the steps, 6 runs (55 atoms): 712 to 2,376 s each on 16 vCPUs (AMD EPYC, Intel Xeon).", "rev-vdW-DF2 relaxations from a saddle's two sides in VASP, with the learned potential PET-MAD choosing the steps, 3 runs (55 atoms): 831 to 3,244 s each on 16 vCPUs (AMD EPYC, Intel Xeon).", "rev-vdW-DF2 band between two minima in VASP, with the learned potential PET-MAD choosing the steps (55 atoms): 9,262 s on 32 vCPUs (Intel Xeon).", "rev-vdW-DF2 relaxation of a molecule, and its single points in four functionals, in VASP, 2 runs (2 atoms): 132 to 278 s each on 16 vCPUs (AMD EPYC, Intel Xeon)."]}